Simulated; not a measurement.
{"formula": "CoGeO3", "space_group": "R-3", "property": "magnetic ground state among collinear orders", "method": {"name": "r²SCAN+U (U = 2.3 eV on Co)", "program": "dft", "known_error": "On oxides and halides with a U in our tests, it told rightly whether a magnet has a net moment or is an antiferromagnet in 158 of 184, missed measured ordered moments by 0.3 μB on average, and gave an order to 10 of 11 that really have none. Its competing phases and elements may have used any of our builds. Put on one zero, their energies agreed within 0.13 meV per atom in nine of ten, but about one magnetic run in fifty ended in another state."}, "notes": ["The moments are spins alone, and a site's is that within a sphere whose radius is about 0.4 of its atom's shortest bond.", "In our tests on oxides, the gap in r²SCAN with a U missed measured ones by 0.5 eV on average, and was about as often too wide as too narrow."], "caution": "Some of these results are doubtful; see the notes after them.", "structure": {"cell": {"a": 4.967, "c": 13.887}, "sites": [["Co", "6c", 0, 0, 0.1382], ["Ge", "6c", 0, 0, 0.3451], ["O", "18f", 0.0161, 0.3764, 0.924]], "relaxed_in": "r²SCAN+U (U = 2.3 eV on Co)", "starting_structure": "a calculated one from the Alexandria database"}, "values": {"magnetic_order": "antiferromagnetic", "kind_of_order_is_decided_in_this_method": true, "net_moment_μB_per_formula_unit": 0.0, "site_moments_μB": {"Co": [2.58, -2.58], "O": [0.06, -0.06]}, "list_of_orders": [{"order": "the ground state's order (spins opposed in none of the Co–Co pairs at 2.97 Å and all at 3.84 Å)", "energy_meV_per_magnetic_atom": -4.9}, {"order": "spins opposed in 1/3 of the Co–Co pairs at 2.97 Å and none at 3.84 Å", "energy_meV_per_magnetic_atom": -1.1}, {"order": "spins opposed in 1/3 of the Co–Co pairs at 2.97 Å and all at 3.84 Å", "energy_meV_per_magnetic_atom": -0.9}, {"order": "parallel spins", "energy_meV_per_magnetic_atom": 0}, {"order": "spins opposed in all of the Co–Co pairs at 2.97 Å and all at 3.84 Å", "energy_meV_per_magnetic_atom": 3.1}]}, "ground_state": {"method": "r²SCAN+U", "program": "dft", "energy_above_hull_meV_per_atom": 4}, "notes_on_the_results": {"notes": ["By their coarse meshes of k-points, the list's energies can be several meV off.", "Spins are parallel out to 2.97 Å, and opposed in all of the Co–Co pairs at 3.84 Å and in none at 4.97 Å.", "This is the lowest state found from nine collinear starts. The list's distances and energies, per Co, are from rougher runs with fewer k-points, on the structure relaxed from parallel spins. With the full k-points, and relaxed only where that promised a gain, this state lies 4.9 meV per Co below parallel spins. Relaxing this order promised next to no gain, so its structure is the one to which the parallel start relaxed. The list leaves out further states, from +1.8 up.", "The electrons with a U may settle in several states, and this is the lowest that a search found in this cell."]}}